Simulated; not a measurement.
{"formula": "Zr3Au", "space_group": "Pm-3n", "property": "pair of antisites", "of": {"defect": "Au and Zr on each other's sites", "charge": 0}, "method": {"name": "r²SCAN supercell, relaxed in a fixed cell", "program": "dft", "known_error": "It wasn't checked against measurement; in our tests larger cells changed it by up to 0.52 eV, and may change it by more where the two atoms aren't neighbours or leave their sites."}, "notes": ["Two nearby atoms of unlike elements, from among Au and Zr, were exchanged in a supercell of 48 atoms that repeats every 9.5 Å, and all atoms were relaxed in the fixed cell.", "The values leave out spin–orbit coupling."], "structure": {"cell": {"a": 5.508}, "sites": [["Zr", "6c", 0.25, 0, 0.5], ["Au", "2a", 0, 0, 0]], "relaxed_in": "r²SCAN", "starting_structure": "a measured one from the Crystallography Open Database"}, "values": {"energy_to_exchange_two_nearby_atoms_eV": 1.71}, "ground_state": {"method": "r²SCAN", "program": "dft", "energy_above_hull_meV_per_atom": 0, "magnetic_order": "none"}, "notes_on_the_results": {"notes": ["The pair is Au–Zr (3.08 Å), whose exchange takes 1.71 eV.", "The mean distance to the atoms that were nearest to each site goes from 3.08 to 3.10 Å with Zr on Au's site (11 Zr and 1 Au) and from 2.97 to 2.98 Å with Au on Zr's site (3 Zr and 3 Au, which end at 2.73 to 3.13 Å).", "The final run's finer k-points lowered the swap's energy by 0.13 eV, which is included. A learned potential (PET-OMat) gave DFT its first guess, and found no other low minimum by pushing the atoms around this pair, leaving aside any in which it goes back."]}, "run_times": {"this_property": ["The learned potential PET-OMat, relaxations of a supercell with an antisite pair (48 atoms, 1 defect position): 25 s on 16 vCPUs (AMD EPYC).", "r²SCAN relaxation in a fixed cell, 2 runs (48 atoms, 18 k-points): 44 s (4 steps) and 52 s (5 steps) on 16 vCPUs (AMD EPYC).", "r²SCAN single point, 4 runs: from 34 s (8 atoms, 864 k-points) to 2.3 min (48 atoms, 144 k-points) on 16 vCPUs (AMD EPYC), summing to 6.1 min.", "r²SCAN single point (8 atoms, 108 k-points): 5 s on 4 vCPUs (AMD EPYC).", "Together these used 2.2 vCPU-hours.", "Its runs, timed or not, include those on the perfect crystal."]}}